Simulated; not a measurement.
{"formula": "TaFeNiAl", "space_group": "F-43m", "property": "optical response and colour of a metal", "method": {"name": "r²SCAN", "program": "dft", "known_error": "In our tests on 21 metals, its reflectance near 633 nm missed the measured one by 4 percentage points in the median, but by 19 to 28 in copper, TiN and AuAl₂, and in an earlier test by 38 in VN."}, "notes": ["The spectrum is that of independent particles, without local fields or spin–orbit coupling. The free electrons' damping isn't calculated, but taken as 0.1 eV. The transitions between bands are smeared by 0.1 eV, and their lifetimes, which would smooth peaks and dips, are left out.", "A reflectance is a flat surface's at normal incidence, and the colour is that of its mirror reflection in daylight. They and ε are means over polarisations. The film is free-standing and has that mean ε, and the sunlight is AM1.5G. The sphere is far smaller than the wavelength, and a value for a range is a mean over photon energy. The dip is the lowest clear local minimum from 390 to 750 nm, and its place is only rough.", "These are the figures of the magnetic order that is given, and can change much with that order. The plasma energy and colour can be far off if the moments are false.", "The lowest plasmon is taken as the first energy at which ε₁ rises through zero with an ε₂ under 2, or under 5 if that zero is sharp. The strongest peak of energy loss can lie far higher. Over 8 eV ε₁ often grazes zero, so the plasmon can be many eV wide, and another zero could have counted. Its energy hasn't been tested against measurement.", "The remaining notes are on the crystal's structure and ground state.", "r²SCAN puts the magnetic metals Cr, Fe and Co too low in energy beside many of their compounds, so one that has been made can seem unstable, most of all where that element is among its competing phases.", "r²SCAN can give a metal moments that are too large, or that the real one lacks, and can choose the wrong order."], "structure": {"cell": {"a": 5.949}, "sites": [["Ta", "4a", 0, 0, 0], ["Fe", "4c", 0.25, 0.25, 0.25], ["Ni", "4d", 0.75, 0.75, 0.75], ["Al", "4b", 0.5, 0.5, 0.5]], "relaxed_in": "r²SCAN", "starting_structure": "a calculated one from the Open Quantum Materials Database"}, "values": {"unscreened_plasma_energy_of_free_electrons_eV": 2.05, "lowest_plasmon_eV": 19.43, "interband_onset_eV": 0.57, "reflectance_percent": {"450 nm": 50, "550 nm": 47, "633 nm": 53, "650 nm": 52}, "permittivity_at_633_nm": {"ε1": 12, "ε2": 25}, "dip_in_reflectance": {"wavelength_nm": 530, "reflectance_percent": 45}, "interband_ε2": {"0.5 eV": 0.18, "0.75 eV": 13, "1 eV": 26, "1.25 eV": 27, "1.5 eV": 30, "2 eV": 25, "3 eV": 19, "5 eV": 11}, "colour_CIELAB": {"L*": 75, "a*": 6, "b*": -1, "C*": 6}, "sunlight_absorbed_by_an_opaque_piece_percent": 48, "daylight_through_a_10_nm_film_percent": 22, "absorption_of_a_small_sphere_in_water_um2_per_um3": {"400 to 700 nm": 8.9, "700 to 1350 nm": 3.0}, "mean_interband_ε2_from_800_to_2500_nm": 21}, "ground_state": {"method": "r²SCAN", "program": "dft", "energy_above_hull_meV_per_atom": 28, "magnetic_order": "ferromagnetic"}, "notes_on_the_results": {"notes": ["The mean ε₁ first rises through zero at 0.33 eV, but with an ε₂ of 11 that is too damped to count as a plasmon. The lowest zero that is sharp, or has little loss, is the plasmon at 19.43 eV.", "Up to 8 eV, the mean ε₂ of the transitions between bands has local peaks of 32 at 1.4 eV, 25 at 3.4 eV and 7.0 at 7.0 eV. It first reaches 1 at 0.57 eV. A clear window, in which it stays under 1 just above the plasmon, is looked for only where the plasmon lies under 5 eV.", "Between 0.5 and 5 eV, a small sphere of it in water absorbs with its most prominent peak at 2.24 eV, where its cross-section for each volume is 9.7 μm² per μm³ and ε is 7.7 + 18i. By 5 eV that cross-section has risen further, to 48. The sphere's plasmon needs ε₁ near −3.5 and a small ε₂."]}, "run_times": {"this_property": ["r²SCAN single point with independent-particle optics (4 atoms, 16×16×16 k-mesh, 33 empty bands, k·p interpolation between the k-points, spin-polarised): 8.7 min on 4 vCPUs (Intel Xeon)."]}}